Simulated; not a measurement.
{"formula": "AgZnPS4", "space_group": "Pna2_1", "property": "point defect", "of": {"defect": "Sr on Ag's site"}, "method": {"name": "HSE06 supercell at one k-point, with the atoms held where r²SCAN left them after a search in PBEsol, and corrected for its size", "program": "VASP 6.6.1, with our DFT code for the band gap and the permittivities, and pydefect 0.10.1 for the correction"}, "notes": ["Charges from +1 to −1 were calculated, in a supercell of 56 atoms whose images lie 9.8 Å apart. There, at one mean-value k-point, away from Γ, VASP relaxed eleven defect structures with PBEsol, and then, with r²SCAN, the best at each charge that the defect held. A relaxation stops, often at its first step in the second functional, once it is predicted to gain under 4 meV more in the first or 8 meV in the second, and that gain is counted. One that runs out of steps may have up to 50 meV left. The size correction (after Kumagai and Oba) uses a static permittivity of 8.4 to 8.7 by axis.", "This Sr has its usual valence at a charge of +1, so at −1 the last electrons may be trapped on the host's atoms beside it. Only the nearest neighbours are listed, so longer bonds may be left out.", "The remaining notes are on the crystal's structure and ground state.", "r²SCAN puts Cu's and Ag's filled d levels too high, so such a compound's gap is typically 0.6 to 1.1 eV too narrow, and can close."], "caution": "Some of these results are doubtful; see the notes after them.", "structure": {"cell": {"a": 12.589, "b": 7.609, "c": 6.117}, "sites": [["Ag", "4a", 0.0731, 0.2195, 0], ["Zn", "4a", 0.1589, 0.4846, 0.4966], ["P", "4a", 0.0952, 0.7314, 0.9945], ["S", "4a", 0.0624, 0.2326, 0.4133], ["S", "4a", 0.113, 0.7482, 0.3295], ["S", "4a", 0.168, 0.9465, 0.8549], ["S", "4a", 0.1696, 0.5099, 0.881]], "relaxed_in": "r²SCAN", "starting_structure": "a measured one from the Crystallography Open Database"}, "values": {"host_band_gap_eV": 3.4, "stable_charges": [1, -1], "transition_levels": [{"charges": "+1/-1", "above_valence_band_eV": 2.54, "below_conduction_band_eV": 0.85}]}, "ground_state": {"method": "r²SCAN", "program": "our DFT code", "energy_above_hull_meV_per_atom": 0, "magnetic_order": "none"}, "notes_on_the_results": {"notes": ["VASP then ran HSE06 on three of the defect's structures and on the perfect cell, with the atoms held. Those are the states that were stable in r²SCAN or might become so, and the hybrid hasn't tested any other charge. The valence-band top is the perfect cell's highest level, moved by r²SCAN's step from its k-point to the true top, and the gap of 3.4 eV is HSE06's by our DFT code.", "As the Fermi level rises through the gap, the defect's charge goes from +1 to −1. (+1/−1) lies 2.54 eV above the valence-band top and 0.85 eV below the conduction-band bottom. It takes more than one electron at once (negative U), and there the charge 0 lies 0.23 eV higher.", "Counting from the valence-band top, the study from r²SCAN's energies, in the same gap, has (+1/−1) at 2.44 eV.", "At a charge of +1, it has 5 S at 2.82 to 3.18 Å, where Ag had 4 S at 2.53 to 2.62 Å, and lies 0.4 Å off the site. At a charge of −1, it has 6 S at 2.84 to 3.32 Å, where Ag had 4 S at 2.53 to 2.62 Å, and lies 0.6 Å off the site, and one S atom has moved 0.9 Å off its site.", "HSE06 often makes so wide a gap too narrow, by a few tenths of an eV or, in the widest, by over 2 eV, so levels may lie further from one edge or both than is given, and one just inside the true gap may be missed."], "on_the_method": {"known_error": "Twenty donors' levels were 0.13 eV from measured ones on average, but the eight deeper than 0.1 eV were 0.3 off and the worst 1.2."}}, "run_times": {"this_property": ["Our DFT code, r²SCAN single point (28 atoms, 18 k-points): 26 s on 4 vCPUs (AMD EPYC).", "Our DFT code, HSE06 single point with band energies (28 atoms, 18 k-points, bands at 5 k-points): 3.5 min on 32 vCPUs (AMD EPYC).", "Our DFT code, r²SCAN single point with band energies (28 atoms, 32 k-points, bands at 4 k-points): 37 s on 4 vCPUs (AMD EPYC).", "Our DFT code, r²SCAN DFPT Γ-point phonons, permittivity and Born charges with their ground state (28 atoms, 36 k-points, further k-points of its own for the field's response): 5.1 min on 16 vCPUs (AMD EPYC).", "pydefect, finite-size charge corrections, 12 runs: 2 to 3 s each on 4 vCPUs (Intel Xeon), summing to 25 s.", "Its runs, timed or not, include those on the perfect crystal, and the semilocal search for the defect's structures."]}}